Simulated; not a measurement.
{"formula": "DyZn", "space_group": "Pm-3m", "property": "orbital make-up of the electronic states", "method": {"name": "r²SCAN, with Löwdin's projections of the states", "program": "our DFT code", "known_error": "In our tests on 61 crystals, our DFT code and VASP agreed within 0.05 eV on a centre and 1 point on a share nine times in ten, but another choice of orbitals often changes a share by 10 to 60% of itself, and typically moves a centre by 0.1 eV, or by 0.3 for an early metal's d and 0.7 for a metal's p."}, "notes": ["Our DFT code projects the states on free atoms' orbitals, made orthogonal by Löwdin's method, and our own script averages over energy, so counts and shares are approximate.", "A shell's centre is the mean energy of the middle 80% of its filled states, over all its element's atoms, and its marks are the means around their 10% and 90% points. Its count includes its share of the bonds, so a formally empty shell has one too.", "In our tests against measurement (in arXiv:1505.05245 and arXiv:2007.11150), r²SCAN put the d states of Zn and Cd 1.6 to 3.2 eV too high.", "Energies are from the Fermi level, and states are counted down to −17 eV. A shell may have gaps between its marks, so its centre is a mean and needn't be a level. Weight in a distant band can pull a mark far out, and the centre too.", "Densities of states are of both spins, and are converged to about 5%, except beside narrow peaks and in dips. Those at the Fermi level are averaged over about 0.1 eV, so beside a steep edge they take in its tail.", "The rest of the states lies in shells that aren't named, such as most elements' outer s, or in no orbital, as between the atoms. Most metals' empty p shells aren't projected on, so their neighbours' counts and shares take in part of that weight.", "The d shell of Dy is wide enough to take in part of the neighbours' states, so its weight in the filled states and at the Fermi level can be too high.", "The remaining notes are on the crystal's structure and ground state.", "Dy is calculated as trivalent, with its 4f electrons held in the core, so their moment and levels are left out. Its PAW file is pslibrary's, regenerated with an added f projector that was set by agreement with VASP."], "caution": "The crystal's structure or ground state is in some doubt; see the notes after the results.", "values": {"filled_shells": {"Dy 5d": {"electrons_per_atom": 2.6, "centre_eV": -1.83, "lower_mark_eV": -4.8, "upper_mark_eV": -0.2}, "Zn 3d": {"electrons_per_atom": 9.9, "centre_eV": -7.23, "lower_mark_eV": -7.3, "upper_mark_eV": -7.1}}, "states_at_the_fermi_level_per_eV_per_atom": 1.06, "mean_states_per_eV_per_atom_in_ranges_from_the_fermi_level": {"−1.5 to 0 eV": 0.65, "−0.3 to 0 eV": 0.85, "0 to 0.3 eV": 0.95, "0 to 1.5 eV": 0.62}, "shares_at_the_fermi_level_percent": {"Dy 5d": 77, "Zn 3d": 1, "the rest": 22}, "states_at_the_fermi_level_per_eV_per_atom_of_its_element": {"Dy 5d": 1.63, "Zn 3d": 0.029}}, "structure": {"cell": {"a": 3.544}, "sites": [["Dy", "1a", 0, 0, 0], ["Zn", "1b", 0.5, 0.5, 0.5]], "relaxed_in": "r²SCAN", "starting_structure": "a calculated one from the Materials Project"}, "ground_state": {"method": "r²SCAN", "program": "our DFT code", "energy_above_hull_meV_per_atom": 0, "magnetic_order_without_4f_moments": "ferromagnetic", "kind_of_order_is_decided_in_this_method": false}, "notes_on_the_results": {"notes": ["Within 1.5 eV of the Fermi level the density of states, per eV and atom and averaged over about 0.1 eV, is highest (1.23) at the upper end of that range. Within 1.5 eV of the Fermi level it is lowest (0.14) at +0.90 eV.", "The remaining notes are on the crystal's structure and ground state.", "DFT often gives a metal weak moments, outside its 4f shells, that the real one lacks, so this one's may not be real."]}, "run_times": {"this_property": ["Our DFT code, r²SCAN single point with density of states, 4 runs (2 atoms, 19×19×19 k-mesh for the density of states, spin-polarised): from 14 s (10×10×10 k-mesh) to 19 s (15×15×15 k-mesh) on 4 vCPUs (AMD EPYC), summing to 65 s."]}}